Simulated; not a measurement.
{"formula": "Li6Co2O7", "space_group": "P-1", "property": "altermagnetism and spin splitting", "method": {"name": "r²SCAN+U (U = 2.3 eV on Co)", "program": "dft", "known_error": "Its classing of a given order agreed with a second analysis for all 137 antiferromagnets in our tests, so it is as sure as the calculated order and structure."}, "notes": ["The remaining notes are on the crystal's structure and ground state.", "In our tests on oxides, the gap in r²SCAN with a U missed measured ones by 0.5 eV on average, and was about as often too wide as too narrow.", "r²SCAN+U can choose the wrong magnetic order, or give one to a crystal that really has none."], "structure": {"cell": {"a": 4.845, "b": 4.94, "c": 5.614, "alpha": 88.25, "beta": 73.31, "gamma": 79.48}, "sites": [["Li", "2i", 0.2649, 0.5772, 0.4416], ["Li", "2i", 0.2666, 0.1322, 0.1646], ["Li", "2i", 0.2816, 0.1356, 0.7038], ["Co", "2i", 0.2513, 0.6339, 0.9322], ["O", "1a", 0, 0, 0], ["O", "2i", -0.0036, 0.494, 0.2258], ["O", "2i", 0.4645, 0.7598, 0.6453], ["O", "2i", 0.4795, 0.714, 0.1211]], "relaxed_in": "r²SCAN+U (U = 2.3 eV on Co)", "starting_structure": "a calculated one from the Open Quantum Materials Database"}, "values": {"is_altermagnet": false, "largest_spin_moment_within_a_sphere_μB": 0.97}, "ground_state": {"method": "r²SCAN+U", "program": "dft", "energy_above_hull_meV_per_atom": 47, "magnetic_order": "antiferromagnetic"}, "notes_on_the_results": {"notes": ["In the calculated order, spins are opposed in all of the Co–Co pairs at 2.82 Å and in all at 2.88 Å. The real crystal's pattern can be another.", "It isn't an altermagnet, since a translation takes one spin's atoms to the other's, which makes the two spins' bands the same at every k-point. None of the orders that were searched is one."]}}